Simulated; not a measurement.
{"title": "A matched pair for the selective deposition of HfO₂: Hf(NMe₂)₄, with SiMe₃(NMe₂) as the inhibitor, on W(110) and on TiO₂", "precursor": "Hf(NMe₂)₄ [tetrakis(dimethylamido)hafnium]", "inhibitor": "SiMe₃(NMe₂) [(dimethylamino)trimethylsilane]", "co-reactant": "H₂O [water]", "series": ["Selective deposition: Hf(NMe₂)₄ [tetrakis(dimethylamido)hafnium], after each inhibitor, on two surfaces. The first is bare W(110), and the second is amorphous TiO₂ with 4.1 OH per nm²", "Selective deposition: Hf(NMe₂)₄ [tetrakis(dimethylamido)hafnium], after SiMe₃(NMe₂) [(dimethylamino)trimethylsilane], on two surfaces. The first is bare W(110), and the second is each member in turn"], "method": "Plane-wave PAW DFT, on periodic slabs. Learned potentials quenched any glass and proposed the poses and paths, and r²SCAN+rVV10 refined the lowest, so it gives the structures, bond lengths and charges. The other functionals' energies are single points on those structures, with hybrids only where the slab has a gap. A lower pose or path may exist, and only a few sorts of first reaction were searched. On a layer those were up to three sorts at what is left of the surface, and one attack on the inhibitor.", "known_errors": "Such calculations failed our test of whether they predict a measured selectivity. A kinetic rule, which we fixed beforehand, turned their energies into a call of growth on one surface, on the other, or with no selectivity. It was right for 22 of 50 published cases (44%), where always saying “no selectivity” is right for 25. Of the 25 selective cases it got 6 and had 3 backwards, and it called 9 of the other 25 selective. Where all the functionals agreed it was right for 19 of 38. On 24 further cases it got 11, as does that same guess. This tests the slabs, the energies and that rule together, and says nothing of any one energy's accuracy. The simpler comparisons of rates that are given here weren't tested themselves, and neither they nor the methods' agreement should be read as a forecast of whether or where a film grows. Each surface is one small, ideal patch, which is taken to stay as it is. A rate is that of the most reactive site that was found, however scarce, so a face with few such sites can seem as reactive as one with many. Steps, grain boundaries, dirt, later reactions, the precursor's decomposition in the gas and the growth of nuclei are left out, so a ratio of first steps' rates isn't a film's selectivity. This method's transition states missed our check against measurements: r²SCAN+rVV10 put 18 of 19, mostly of small molecules on silicon and metals, lower against the gas than experiments do, and was off by 0.38 eV on average (76% of their mean size, or 3.7 decades in a rate at 250 °C), and rev-vdW-DF2 by 0.30 eV (59%). A second check judged r²SCAN+rVV10's mean errors by pass marks that we fixed beforehand. Its measurements are mostly of small molecules, and its desorptions mostly of weakly bound ones, near 200 K. The 55 free-energy barriers to desorption from metals were 22% off, mostly too high, which passes, but is no better than guessing one value for all (rev-vdW-DF2 was 30% off, mostly too low, and misses). Without Au and Ag r²SCAN+rVV10's error is 32%, which would miss. The 31 on bare oxides and graphite were 18% off, which passes (rev-vdW-DF2 was 29% off, and misses). The 20 prefactors of desorption were 1.5 decades off, mostly too high, which only just passes, but is no better than guessing one value for all. The 16 free-energy barriers to a first reaction on metals were 26% off, mostly too low, which misses (rev-vdW-DF2 was 26% off, mostly too low, and misses). The 14 free-energy barriers to a layer's decomposition on metals were 51% off, mostly too high, which misses, and is no better than guessing one value for all (rev-vdW-DF2 was 50% off, and misses). The worst was four times too high, in a perfect layer that left its fragments no free site, and 3 more layers gave no value. The 10 chances that a precursor reacts at a collision were 4.2 decades off, too high in 8, which misses, and is no better than guessing one value for all (rev-vdW-DF2 was 4.0 decades off, too high in 8, and misses). About half of those references are our estimates from the dose that saturates a face, whereas the calculation is for its best site. The 12 chances that H₂ or CH₄ reacts at a collision with a metal were 1.6 decades off, too high in 12, which passes (rev-vdW-DF2 was 1.0 decades off, too high in 10, and passes). The 43 full layers' densities were 27% off, which misses. On metals the outcome was right for 42 of 43 molecules that react on heating, and 18 of 27 that leave whole, which misses. Another 5 of its slowest cases hadn't ended. No rate was checked for a precursor of Mo, Ru or Hf, on a native oxide, or for any precursor on a layer.", "definitions": "Energies are electronic ones, in eV, with no zero-point term. A binding energy, a top and a reaction energy count from the surface and the molecule apart, and are negative where they lie lower. A reaction's top is its highest saddle, or what stands in for one, and its products may lie higher still. Its barrier is that top above the whole molecule's bound state, as it's given. No barrier was searched between that state and the gas or a path's start, so the desorption barrier is taken as the binding's size. A reaction's values are those of the site where its path was followed, and its product may lie lower at another. A table of the fastest reaction's rates takes each method's own fastest at each temperature. But on a layer each reaction's way in from the gas was followed too, and gives the top where it's the harder step. A layer's loss counts from the intact layer, with any co-reactant apart. It's that of one of the better-held molecules, so a weaker one may go sooner, and the last ones later. A method that has no value for it is given r²SCAN+rVV10's in the fates. Those and the uptakes are a freshly dosed layer's, before any co-reactant. A star marks what is bound to the surface, and ·H a molecule or ligand that has taken up a hydrogen.", "rates": {"about": "Rates are by transition-state theory, from each named method's energies on r²SCAN+rVV10's structures, with a value for each temperature. The spread is the range of the methods' logarithms. rev-vdW-DF2 and optB88-vdW are close kin, so their agreement shows little. Gases are ideal, with their translation, rigid rotation, symmetry number and spin. Calculated vibrations are r²SCAN+rVV10's harmonic ones, of the whole molecule and of the surface's light atoms that it engages. A small imaginary one counts as real, and any under 50 cm⁻¹ is raised to that. Estimated vibrations come from a rule of ours, which turns a gas's rigid motions into soft vibrations and is fitted to calculated ones, so their prefactors are only typical ones. On 919 calculated states, most of them outside that fit, it misses the free energy's thermal part by 12% on average (about 13-fold in a rate at 280 °C), and by far more with bulky ligands, so it's shifted to match a like calculated state where there is one. For a bulky precursor that is bonded or reacting on an insulator's layer, that shift instead comes from fits of ours to how tightly its structure is held, made on about 4,000 calculated states. With each face left out in turn, they miss those states' thermal part by 5% on average (about threefold in a rate at 250 °C). They're less sure in the most crowded states, and at a top that is no saddle. On a conductor's layer the same fits are used, and are less sure, since they were made on insulators. They're corrected there by half of their mean miss on the clean face, for that precursor or else for others. Every site is taken to cover 0.2 nm², to match the calculated one, to ignore its neighbours and to trap each molecule that strikes it while it's empty. Desorption follows from that by detailed balance. “At once” marks a constant over kT/h, about 10¹³ s⁻¹, where this theory fails and no spread is given. A reaction's rate is how fast an unreacted site is converted for good, if that were its only reaction. A product can fall back until its by-product leaves, or until a further step uses it up, which is assumed to take a second. Only the time that a site spends unreacted is counted, so a rate can exceed that step's. A reaction with no barrier, whose product lies below the bound molecule, is taken straight from the gas, with no wait as that molecule, so its rate is an upper limit. A layer's group that leaves as a molecule counts as lost only once it's in the gas. An H atom that splits off an arriving molecule on a metal is assumed not to return. The rate includes the wait for a molecule, so it can't exceed the collisions, and methods that all reach that limit may still differ on the barrier. Tunnelling, other conformers and a weakly bound molecule's free gliding are left out, so the spread isn't the whole error. These are single steps on an ideal face, and not rates of growth.", "celsius": [150, 250, 350], "pressures_Pa": {"precursor": 10, "inhibitor": 100, "co-reactant": 100}}, "surfaces": {"W(110)": {"is": "bare W(110)", "work_function_eV": {"r²SCAN+rVV10": 4.99}}, "TiO₂": {"is": "amorphous TiO₂ with 4.1 OH per nm²", "note": "This is one patch of 1.5 nm² of one glass, whose sites differ from each other and from other patches'. It has a hollow about 5 Å deep. In r²SCAN+rVV10 its three water molecules gain 1.35, 1.05 and 0.44 eV in turn, so the last is too weakly bound to stay even in moist air, and the second would probably desorb in a hot, dry reactor.", "slab's_band_edges_from_the_vacuum_eV": {"r²SCAN+rVV10": {"highest_filled": -7.82, "lowest_empty": -4.6}, "HSE06-D3(BJ)": {"highest_filled": -8.55, "lowest_empty": -4.15}}}}, "precursor_on_the_clean_surfaces": {"W(110)": {"cell": "1.13 nm², 64 atoms before the gas, 3×3 k-points and 510 eV", "whole_molecule": {"held_by": "3 bonds between its Hf and the face's W and 3 bonds between its N and the face's W", "shortest_distances_Å": {"its Hf to the face's W": 2.97, "its N to the face's W": 2.3}, "its_most_stretched_bond": "Hf–N, by 7%", "bader_charge_of_the_bound_molecule_e": -0.37, "binding_energy_eV": {"r²SCAN+rVV10": -4.02, "rev-vdW-DF2": -3.41, "optB88-vdW": -3.36, "spread": "0.66 eV (16%)"}, "vibrations": "calculated", "desorption": {"log10_prefactor_per_second_at_250_C": 23.8, "log10_rate_constant_per_second": {"r²SCAN+rVV10": [-23.7, -14.6, -8.5], "rev-vdW-DF2": [-16.6, -8.8, -3.6], "optB88-vdW": [-15.9, -8.3, -3.2], "spread": [7.8, 6.3, 5.3]}}}, "fastest_reaction_by_r²SCAN+rVV10_at_250_C": {"equation": "Hf(NMe₂)₄ → C₈H₂₃HfN₄* + H*, by C–H scission", "sort": "scission of one of its C–H bonds", "lengths_at_its_top_Å": {"C–H, parting": 1.48}, "bader_charge_of_the_gas's_atoms_at_its_end_e": -1.24, "vibrations": "calculated", "log10_prefactor_per_second_at_250_C": 13.2}, "other_reactions": [{"equation": "Hf(NMe₂)₄ → Hf(NMe₂)₃* + NMe₂*", "doubts": ["Some of these results are doubtful; see the notes after them."], "notes_on_the_results": {"doubts": ["At 250 °C its product mostly falls back.", "One of its bonds parts where no saddle was located, so its saddle is that of another stage."]}}]}, "TiO₂": {"whole_molecule": {"held_by": "2 bonds between its Hf and the face's O and 2 bonds between its N and the face's Ti", "shortest_distances_Å": {"its Hf to the face's O": 2.23, "its N to the face's Ti": 2.18}, "its_most_stretched_bond": "Hf–N, by 9%", "bader_charge_of_the_bound_molecule_e": 0.35, "binding_energy_eV": {"r²SCAN+rVV10": -2.51, "rev-vdW-DF2": -2.01, "optB88-vdW": -2.36, "HSE06-D3(BJ)": -2.49, "spread": "0.50 eV (20%)"}, "vibrations": "calculated", "desorption": {"log10_prefactor_per_second_at_250_C": 24.6, "log10_rate_constant_per_second": {"r²SCAN+rVV10": [-3.0, 2.3, 5.8], "rev-vdW-DF2": [2.9, 7.0, 9.8], "optB88-vdW": [-1.3, 3.6, 7.0], "HSE06-D3(BJ)": [-2.9, 2.4, 5.9], "spread": [5.9, 4.7, 4.0]}}}, "fastest_reaction_by_r²SCAN+rVV10_at_250_C": {"equation": "O–H* + Hf(NMe₂)₄ → O–Hf(NMe₂)₃* + HNMe₂", "sort": "exchange of its NMe₂ with the face's O–H", "lengths_at_its_top_Å": {"O–H, parting": 1.0, "H–N, forming": 1.8, "Hf–O, forming": 2.43}, "reaction_energy_with_the_by_product_in_the_gas_eV": {"r²SCAN+rVV10": -1.97, "rev-vdW-DF2": -1.65, "optB88-vdW": -1.91, "HSE06-D3(BJ)": -2.11, "spread": "0.46 eV (23%)"}, "desorption_barrier_of_the_by_product_eV": {"r²SCAN+rVV10": 1.4, "rev-vdW-DF2": 1.25, "optB88-vdW": 1.41, "HSE06-D3(BJ)": 1.38, "spread": "0.16 eV (11%)"}, "vibrations": "calculated", "log10_prefactor_per_second_at_250_C": 14.7}, "other_reactions": [{"equation": "Hf(NMe₂)₄ → Hf(NMe₂)₃* + NMe₂*", "notes_on_the_results": {"doubts": ["At 250 °C its product mostly falls back."]}}]}}, "inhibitor_on_the_clean_surfaces": {"W(110)": {"cell": "1.13 nm², 64 atoms before the gas, 3×3 k-points and 510 eV", "whole_molecule": {"held_by": "1 bond between its N and the face's W", "shortest_distances_Å": {"its N to the face's W": 2.41}, "its_most_stretched_bond": "Si–N, by 6%", "bader_charge_of_the_bound_molecule_e": -0.08, "binding_energy_eV": {"r²SCAN+rVV10": -1.38, "rev-vdW-DF2": -1.11, "optB88-vdW": -1.14, "spread": "0.27 eV (20%)"}, "vibrations": "calculated", "desorption": {"log10_prefactor_per_second_at_250_C": 19.1, "log10_rate_constant_per_second": {"r²SCAN+rVV10": [3.1, 6.2, 8.3], "rev-vdW-DF2": [6.4, 8.8, 10.5], "optB88-vdW": [6.1, 8.6, 10.2], "spread": [3.3, 2.6, 2.2]}}}, "fastest_reaction_by_r²SCAN+rVV10_at_250_C": {"equation": "SiMe₃(NMe₂) → C₅H₁₄NSi* + H*, by C–H scission", "doubts": ["Some of these results are doubtful; see the notes after them."], "sort": "scission of one of its C–H bonds", "lengths_at_its_top_Å": {"C–H, parting": 1.39}, "bader_charge_of_the_gas's_atoms_at_its_end_e": -1.13, "vibrations": "calculated", "log10_prefactor_per_second_at_250_C": 12.1, "notes_on_the_results": {"doubts": ["Its reaction energy is that of a lower form of the product, to which no way was calculated."]}}, "other_reactions": [{"equation": "SiMe₃(NMe₂) → SiMe₃* + NMe₂*", "doubts": ["Some of these results are doubtful; see the notes after them."], "notes_on_the_results": {"doubts": ["No path was found.", "On its path the molecule comes near its periodic image, so the values include that contact."]}}]}, "TiO₂": {"whole_molecule": {"held_by": "1 bond between its N and the face's Ti", "shortest_distances_Å": {"its N to the face's Ti": 2.36}, "its_most_stretched_bond": "Si–N, by 5%", "bader_charge_of_the_bound_molecule_e": 0.12, "binding_energy_eV": {"r²SCAN+rVV10": -1.22, "rev-vdW-DF2": -0.99, "optB88-vdW": -1.27, "HSE06-D3(BJ)": -1.28, "ωB97M-V": -1.29, "spread": "0.30 eV (25%)"}, "vibrations": "calculated", "desorption": {"log10_prefactor_per_second_at_250_C": 19.1, "log10_rate_constant_per_second": {"r²SCAN+rVV10": [6.2, 8.7, 10.4], "rev-vdW-DF2": [8.9, 10.9, 12.2], "optB88-vdW": [5.7, 8.3, 10.0], "HSE06-D3(BJ)": [5.5, 8.2, 9.9], "ωB97M-V": [5.4, 8.1, 9.8], "spread": [3.5, 2.8, 2.4]}}}, "fastest_reaction_by_r²SCAN+rVV10_at_250_C": {"equation": "O–H* + SiMe₃(NMe₂) → O–SiMe₃* + HNMe₂", "sort": "exchange of its NMe₂ with the face's O–H", "lengths_at_its_top_Å": {"O–H, parting": 1.97, "H–N, forming": 1.02, "Si–O, forming": 2.14}, "reaction_energy_with_the_by_product_in_the_gas_eV": {"r²SCAN+rVV10": -1.23, "rev-vdW-DF2": -1.14, "optB88-vdW": -1.32, "HSE06-D3(BJ)": -1.38, "spread": "0.24 eV (20%)"}, "desorption_barrier_of_the_by_product_eV": {"r²SCAN+rVV10": 0.4, "rev-vdW-DF2": 0.32, "optB88-vdW": 0.45, "HSE06-D3(BJ)": 0.39, "spread": "0.13 eV (32%)"}, "vibrations": "calculated", "log10_prefactor_per_second_at_250_C": 12.7}, "other_reactions": [{"equation": "SiMe₃(NMe₂) → SiC₅H₁₅N(H)*, with what it took from the face in brackets", "r²SCAN+rVV10": {"reaction_energy_eV": -1.56}, "notes_on_the_results": {"doubts": ["No barrier was found.", "At 250 °C its product mostly falls back."]}}, {"equation": "SiMe₃(NMe₂) → SiMe₃* + NMe₂*", "doubts": ["Some of these results are doubtful; see the notes after them."], "r²SCAN+rVV10": {"reaction_energy_eV": -1.31}, "notes_on_the_results": {"doubts": ["At 250 °C its product mostly falls back.", "Its reaction energy is that of a lower form of the product, to which no way was calculated."]}}]}}, "inhibitor_layers": {"W(110)": {"form": "a layer of SiC₅H₁₄N from SiMe₃(NMe₂), held by C–W and N–W bonds (SiMe₃(NMe₂) → SiC₅H₁₄N* + ½ H₂)", "molecules_in_the_cell": 3, "molecules_per_nm2": 2.0, "height_Å": 5.4, "bonds_to_the_face": {"Si–W": {"for_each_molecule": 0.3, "mean_Å": 3.18}, "C–W": {"for_each_molecule": 2.3, "mean_Å": 2.36}, "N–W": {"for_each_molecule": 1.0, "mean_Å": 2.4}}, "share_of_the_face_hidden_from_above": 0.84, "widest_opening_from_above_Å": 1.4, "widest_opening_with_one_missing_Å": 7.0, "energy_of_adding_the_first_eV": {"r²SCAN+rVV10": -1.63, "rev-vdW-DF2": -1.39, "optB88-vdW": -1.34, "spread": "0.29 eV (18%)"}, "loss_by_heat": {"equation": "C₅H₁₄NSi* → CH₂* + C₄H₁₂NSi*", "doubts": ["Only the scission of one of each molecule's Si–C bonds was searched. Its other bonds may part far sooner.", "Some of these results are doubtful; see the notes after them."], "vibrations": "calculated and estimated", "log10_rate_of_crossing_its_top_per_molecule_per_second": {"r²SCAN+rVV10": [10.7, 11.0, 11.3], "rev-vdW-DF2": [10.5, 10.9, 11.1], "optB88-vdW": [9.7, 10.2, 10.6], "spread": [1.0, 0.8, 0.7]}, "notes_on_the_results": {"doubts": ["By r²SCAN+rVV10 at 250 °C its product mostly falls back, so its rate of crossing is an upper limit on its decomposing by this path.", "In C₅H₁₄NSi* → CH₂* + C₄H₁₂NSi* nothing was followed to the gas. Its products lie where the path ended, which may be far above their lowest places. So the molecule may decompose nearly as fast as it crosses that top."]}}, "loss_by_H₂O": {"equation": "C₅H₁₄NSi* + H₂O → SiMe₃(NMe₂) + OH*", "doubts": ["Some of these results are doubtful; see the notes after them."], "reaction_energy_with_the_by_product_in_the_gas_eV": {"r²SCAN+rVV10": 0.43, "rev-vdW-DF2": 0.32, "optB88-vdW": 0.3, "spread": "0.13 eV (30%)"}, "the_same_with_the_product_settled_to_a_lower_form_which_the_rates_do_not_use_eV": {"r²SCAN+rVV10": 0.1, "rev-vdW-DF2": 0.02, "optB88-vdW": 0.02, "spread": "0.08 eV (80%)"}, "vibrations": "calculated", "log10_rate_per_molecule_per_second": {"r²SCAN+rVV10": [-1.4, -0.8, -0.4], "rev-vdW-DF2": [-1.6, -1.0, -0.5], "optB88-vdW": [-0.6, -0.1, 0.2], "spread": [1.0, 0.9, 0.7]}, "notes_on_the_results": {"doubts": ["The layer is crowded, in that its weakest molecule gains 0.3 eV less than a lone one in r²SCAN+rVV10. Any one molecule's loss can relieve that, so a fast loss may only thin the layer."]}}}, "TiO₂": {"form": "a layer of SiC₃H₉ from SiMe₃(NMe₂), held by Si–O bonds, in place of some of the face's H (SiMe₃(NMe₂) + H* → SiC₃H₉* + C₂H₇N)", "molecules_in_the_cell": 5, "molecules_per_nm2": 3.4, "height_Å": 3.5, "bonds_to_the_face": {"Si–O": {"for_each_molecule": 1.0, "mean_Å": 1.67}}, "share_of_the_face_hidden_from_above": 0.91, "widest_opening_from_above_Å": 1.5, "widest_opening_with_one_missing_Å": 3.0, "face's_protons_left_in_the_cell": {"O–H": 1}, "energy_of_adding_the_first_eV": {"r²SCAN+rVV10": -1.23, "rev-vdW-DF2": -1.14, "optB88-vdW": -1.32, "HSE06-D3(BJ)": -1.38, "ωB97M-V": -1.24, "spread": "0.24 eV (20%)"}, "loss_by_H₂O": {"equation": "C₃H₉OSi* + H₂O → C₃H₁₀OSi + OH*", "reaction_energy_with_the_by_product_in_the_gas_eV": {"r²SCAN+rVV10": 0.64, "rev-vdW-DF2": 0.63, "optB88-vdW": 0.82, "HSE06-D3(BJ)": 0.81, "ωB97M-V": 0.7, "spread": "0.19 eV (30%)"}, "vibrations": "calculated", "log10_rate_per_molecule_per_second": {"r²SCAN+rVV10": [-1.0, -0.5, -0.1], "rev-vdW-DF2": [-2.6, -1.7, -1.2], "optB88-vdW": [-2.0, -1.2, -0.7], "HSE06-D3(BJ)": [-3.6, -2.5, -1.8], "ωB97M-V": [-2.9, -2.0, -1.4], "spread": [2.6, 2.0, 1.7]}}}}, "precursor_on_a_full_layer": {"TiO₂": {"not_searched": ["The layer leaves no site for exchange of its NMe₂ with the face's O–H.", "The clean face's reaction Hf(NMe₂)₄ → Hf(NMe₂)₃* + NMe₂* wasn't searched here."], "whole_molecule": {"held_by": "no bond or hydrogen bond, going by distances", "shortest_distances_Å": {"its H to an inhibitor's H": 2.26}, "height_of_its_Hf_above_the_undisturbed_layer's_highest_heavy_atom_Å": 2.2, "bader_charge_of_the_bound_molecule_e": 0.0, "binding_energy_eV": {"r²SCAN+rVV10": -0.64, "rev-vdW-DF2": -0.57, "optB88-vdW": -0.89, "HSE06-D3(BJ)": -0.71, "spread": "0.32 eV (50%)"}, "vibrations": "estimated", "desorption": {"log10_rate_constant_per_second": {"r²SCAN+rVV10": [12.8, "at once", "at once"], "rev-vdW-DF2": ["at once", "at once", "at once"], "optB88-vdW": [9.8, 11.6, 12.8], "HSE06-D3(BJ)": [11.9, "at once", "at once"]}}}}}, "precursor_on_a_layer_with_one_molecule_missing": {"W(110)": {"note": "These take the layer as given, though r²SCAN+rVV10 doesn't show it to stay at 150 or 250 or 350 °C.", "cell": "1.48 nm², with 126 atoms in the slab and its layer, 2×2 k-points and a cutoff of 510 eV", "not_searched": ["No further reaction was searched, since in the learned potential the precursor reacts freely with the face itself."], "whole_molecule": {"held_by": "bonding of its Hf to the face's W and bonding of its N to the face's W", "shortest_distances_Å": {"its Hf to the face's W": 2.97}, "height_of_its_Hf_above_the_undisturbed_layer's_highest_heavy_atom_Å": -2.2, "bader_charge_of_the_bound_molecule_e": -0.47, "binding_energy_eV": {"r²SCAN+rVV10": -2.35, "rev-vdW-DF2": -1.78, "optB88-vdW": -1.86, "spread": "0.57 eV (24%)"}, "vibrations": "estimated", "desorption": {"log10_prefactor_per_second_at_250_C": 25.2, "log10_rate_constant_per_second": {"r²SCAN+rVV10": [-2.1, 3.1, 6.6], "rev-vdW-DF2": [4.7, 8.7, 11.3], "optB88-vdW": [3.8, 7.9, 10.7], "spread": [6.8, 5.6, 4.7]}}}, "fastest_reaction_by_r²SCAN+rVV10_at_250_C": {"equation": "Hf(NMe₂)₄ → C₈H₂₃HfN₄* + H*, by C–H scission", "doubts": ["Some of these results are doubtful; see the notes after them."], "sort": "scission of one of its C–H bonds", "lengths_at_its_top_Å": {"C–H, parting": 1.37}, "vibrations": "estimated", "log10_prefactor_per_second_at_250_C": 13.7, "notes_on_the_results": {"doubts": ["Its saddle wasn't followed down to the reactants and the products."]}}}}, "comparison": {"about": "These are calculated steps on ideal slabs, and no forecast of whether or where a film grows, even where the methods agree. A rule that we built on such steps called 22 of 50 published cases of selective deposition rightly (44%), where always saying “no selectivity” gets 25. What follows comes from the same states as the rates above. The precursor's uptake is how often an empty site gains it for at least a second. Where the bound molecule stays that long, every collision is assumed to count, less any that a calculated saddle before that state turns back. Otherwise it's the collisions times the chance of its likeliest reaction that leaves its central atom there. It has a range where a product can fall back or carry that atom off, or where the whole molecule, if it ignored its neighbours, would fill most sites but leaves within a second, as the further step that uses that state up takes a second or no time. Where r²SCAN+rVV10 has a by-product leave within that second, its calculated exit is the further step, and gives no range. By our own criterion the inhibitor stays where a lone molecule takes the layer's form within 100 s at 100 Pa, and then can't return to the gas within a second. A form that loses an H to a metal, or an acidic one to a bare metallic nitride's N or a metal's adsorbed O (whose hop to the metal is assumed), stays instead unless it's over 0.2 eV uphill in free energy, with that H adsorbed or gone as H₂ at 0.1 Pa, and always where we lack the H's energy. The layer is then taken to be complete, unless heat removes one of its molecules, or takes one over the top of a scission on a metal (other than a β hydrogen's), within a second, which may only thin it, and the precursor then has no rate. Nor has it where a form that wouldn't last crosses such a top, or loses one of two fragments other than H, sooner than it returns to the gas. Otherwise, where no form stays the surface is taken to be clean, though a few molecules may still break there, and where only another form does, whose layer wasn't calculated, the precursor has no rate. A layer is full by our own cut-off on what a further molecule gains, and a missing molecule's site is as it was before the inhibitor came. Further bonds, cross-links and reactions of a molecule's leftover ligands are left out, and only a few sorts of loss were searched. A form that has given off a by-product is assumed not to return, though on a hydroxylated oxide it might, by taking a neighbouring OH's proton.", "the_inhibitor's_fate": {"W(110)": {"note": "These leave out a possible way of decomposing, which wasn't searched.", "r²SCAN+rVV10": ["thins or decomposes", "thins or decomposes", "thins or decomposes"], "rev-vdW-DF2": ["thins or decomposes", "thins or decomposes", "thins or decomposes"], "optB88-vdW": ["thins or decomposes", "thins or decomposes", "thins or decomposes"]}, "TiO₂": {"note": "These leave out its decomposition, which has no calculated rate.", "r²SCAN+rVV10": ["stays", "stays", "stays"], "rev-vdW-DF2": ["stays", "stays", "stays"], "optB88-vdW": ["stays", "stays", "stays"], "HSE06-D3(BJ)": ["stays", "stays", "stays"]}}, "log10_of_the_precursor's_uptake_on_W(110)_over_that_on_TiO₂": {"without the inhibitor": {"r²SCAN+rVV10": [0.0, 0.0, 0.0], "rev-vdW-DF2": [0.0, 0.0, 0.0], "optB88-vdW": [0.0, 0.0, 0.0], "spread": [0.0, 0.0, 0.0]}}, "at_250_C": {"the inhibitor": "By r²SCAN+rVV10, on W(110) the inhibitor thins or decomposes, and on TiO₂ it stays. On W(110) heat breaks up a better-held molecule of the layer in very roughly 10^-11 s (C₅H₁₄NSi* → CH₂* + C₄H₁₂NSi*, -0.3 eV), though its fragments may rejoin. What that leaves can differ from the calculated gap. On W(110) H₂O removes a better-held molecule of the layer in about 10^1 s (C₅H₁₄NSi* + H₂O → SiMe₃(NMe₂) + OH*, +0.4 eV), which may only thin it, as it's crowded. What that leaves can differ from the calculated gap. On TiO₂ H₂O removes a better-held molecule of the layer in about 10^0 s (C₃H₉OSi* + H₂O → C₃H₁₀OSi + OH*, +0.6 eV). What that leaves can differ from the calculated gap. On TiO₂ no rate is given for the layer's loss by heat.", "without the inhibitor": "By r²SCAN+rVV10, on W(110) the precursor binds by 4.0 eV and stays, and is assumed to be taken up at every collision, which is an upper limit, as any barrier on its way in is left out. On TiO₂ the precursor is taken up by reacting (O–H* + Hf(NMe₂)₄ → O–Hf(NMe₂)₃* + HNMe₂), at about 10^4 s⁻¹. Its calculated uptake is within tenfold on the two by all 3 methods. It's over 1 s⁻¹ on both by all 3 methods."}}, "run_times": {"about": "Measured hours of all the calculations that this pair draws on, most of which other records share. A card is a GPU.", "programs": ["dft", "dft", "PET-MAD-S 1.6.0", "simple-dftd3 1.7"], "r²SCAN+rVV10": {"core_hours": 1789.91}, "rev-vdW-DF2": {"core_hours": 123.02}, "optB88-vdW": {"core_hours": 123.95}, "HSE06-D3(BJ)": {"core_hours": 14.22, "card_hours": 0.3}, "ωB97M-V": {"core_hours": 44.87, "card_hours": 0.25}, "searches, and other runs": {"core_hours": 683.77, "card_hours": 0.29}}}